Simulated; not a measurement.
{"formula": "RbGa3Br8", "space_group": "C2/m", "property": "effective masses", "method": {"name": "r²SCAN+rVV10 without spin–orbit coupling or phonons, as the bare bands' conductivity masses, averaged over each edge's carriers at 300 K", "program": "The DFT code and BoltzTraP2 26.3.1", "known_error": "We have no test on bands as narrow as its holes', whose masses depend strongly on the functional, and whose real carriers often hop as small polarons, while in our tests the electrons' masses of 12 semiconductors were 8% off HSE06's."}, "notes": ["A carrier's mass is the harmonic mean over directions.", "The distance to the next band is the least at one k-point, among the states within 0.1 eV of the edge.", "Coordinates of k are in the reciprocal axes of the conventional cell.", "The remaining notes are on the crystal's structure and ground state.", "The gap of a halide in r²SCAN+rVV10 is typically 25 to 35% too narrow, by our tests."], "caution": "Some of these results are doubtful; see the notes after them.", "values": {"electron_mass_mₑ": 1.4, "electron_masses_by_direction_mₑ": {"along b": 0.69, "at 13° from [101]": 1.8, "at 14° from [10−1]": 11}, "electron_density_of_states_mass_mₑ": 3.4, "effective_density_of_conduction_states_at_300_K_per_cm3": 1.6e+20, "conduction_bottom_at": "near k = (0.17, 0, 0.33)", "distance_to_the_next_conduction_band_eV": 0.11, "hole_mass_mₑ": 4.2, "hole_masses_by_direction_mₑ": {"along b": 2.4, "at 20° from the normal to the bc plane": 4.4, "at 20° from c": 16}, "hole_density_of_states_mass_mₑ": 9.3, "effective_density_of_valence_states_at_300_K_per_cm3": 7.1e+20, "valence_top_at": "near k = (0, 0.28, 0.5)", "distance_to_the_next_valence_band_eV": 0.42}, "structure": {"cell": {"a": 10.586, "b": 7.571, "c": 10.539, "beta": 94.78}, "sites": [["Rb", "2a", 0, 0, 0], ["Ga", "2c", 0, 0, 0.5], ["Ga", "4i", 0.4247, 0, 0.7362], ["Br", "4i", 0.2972, 0, 0.5457], ["Br", "4i", 0.3248, 0, 0.9257], ["Br", "8j", 0.0569, 0.2506, 0.738]], "relaxed_in": "r²SCAN+rVV10", "starting_structure": "a calculated one from the Alexandria database"}, "ground_state": {"method": "r²SCAN+rVV10", "program": "dft", "energy_above_hull_meV_per_atom": 48, "magnetic_order": "none"}, "notes_on_the_results": {"notes": ["HSE06 puts the conduction bottom at zone-boundary point k = (0, 0, 0.5), so the electrons' masses may differ from these.", "HSE06 puts the valence top near k = (0.13, 0.36, 0.09), so the holes' masses may differ from these."]}, "run_times": {"this_property": ["r²SCAN+rVV10 single point with band energies, 5 runs (12 atoms, 30 k-points): from 11 s (bands at 42 k-points) to 27 s (bands at 320 k-points) on 16 vCPUs, summing to 96 s.", "r²SCAN+rVV10 single point with band energies (12 atoms, 30 k-points, bands at 2 k-points): 11 s on 4 vCPUs (AMD EPYC).", "BoltzTraP2, band interpolation and Boltzmann transport (12 atoms, 3 bands, 542 irreducible k-points): 5 s on 4 vCPUs (AMD EPYC).", "Together these used 27 vCPU-minutes."]}}